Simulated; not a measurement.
{"property": "binding energies and charge levels of a defect pair", "host": "silicon", "formula": "Si", "space_group": "Fd-3m", "defect": "Sn on a site of Si next to an interstitial Cr", "symbol": "Sn_Si–Cr_i", "method": "The defects' values and the gaps are calculated by DFT, and not measured. The main ones are the hybrid HSE06's, with r²SCAN's beside them where those were obtained. The program is the DFT code, a plane-wave PAW code, at 420 eV, with one mean-value k-point in each supercell. In every functional the cell is held at r²SCAN's lattice, and the host's sites and the distances between them are r²SCAN's. At each charge r²SCAN relaxed many starts in the small cell (sites, bonds made or broken, spins and random moves), and the best of those in the main cell. HSE06 then relaxed the best few at the charges that might be stable, with further starts where a carrier might settle on one atom. In the main cell the lowest states' energies add r²SCAN's change from that k-point to a 2×2×2 mesh. Charged cells have Kumagai and Oba's correction (Phys. Rev. B 89, 195205), by our own code, with the static permittivity. Band edges are the perfect crystal's in the same functional, a hybrid's from a coarse mesh plus r²SCAN's change to a fine one, and they aren't shifted to the measured gap. As a check of the size, r²SCAN's lowest structures were relaxed again in the large cell. There is no spin–orbit coupling, dispersion term or vibrational energy. Each run's spin is collinear and fixed. Open shells with no net spin were tried only on dangling bonds in a covalent crystal, or where some moments had turned over by themselves. Holes on separate anions were mostly tried only with parallel spins, so their net spin is undecided.", "known_error": "Against 60 measured levels of pairs, most of them in Si and none a deep one in an oxide, this method's HSE06 missed by 0.09 eV on average and by at most 0.42, so close levels or spins may be in the wrong order, and 14 of the 60 came out metastable or at or beyond a band's edge. Against 18 measured binding energies HSE06 missed by 0.21 eV on average and by at most 0.74, nearly always binding too strongly. Other functionals' values weren't checked against measurements. Levels in wide-gap oxides and nitrides are probably less sure, since they move with the share of exact exchange. The large cell moved about 95% of r²SCAN's levels and bindings by 0.09 eV or less, though it tends to move a layered host's further. Searching 61 defects again, with three times the random moves, found a lower state in HSE06 for 5 of them, by 0.2 to 0.5 eV, and at 7 of 183 stable charges.", "definitions": "The two parts are nearest neighbours of their kinds of site, and an interstitial lies beside its partner or on an atom beside it. A binding energy is the separate parts' energy less the pair's, so it's positive where they attract. At a fixed charge the parts share it in the cheapest way that their counted states allow, which may leave a hole (h⁺) or an electron (e⁻) to the crystal. At a given Fermi level each has its own stable charge, and electrons come and go at that level. A neutral defect is the lowest of its neutral state and its charged ones with their carriers given to the crystal, at the band's edge or self-trapped. Each charge has the lowest sites, shape and spin that were found for it, so a level may join states on unlike sites. Levels are thermodynamic. Stable charges, structures and unlabelled values are HSE06's. A level at or just beyond an edge is of a localised state, and may lie inside the real gap, above all where HSE06's is too narrow. Another functional's values are for the same charges, from its own valence band, and may lie outside its own gap. They're left out where no such state was obtained in it, or its lowest isn't counted. A state isn't counted if a carrier has over 30% of its weight spread on the far half of the atoms, so shallow, hydrogen-like levels are missing, and such a donor or acceptor shows as charged across the gap. Nor is one in which the host breaks down at an extreme charge, by joining its anions with more holes than the parts bring or by further atoms leaving their sites, though most that have a milder charge's shape do count, as do most pairs with v_O at +2. Such states weren't searched in full. A state's energy is its cell's less the perfect cell's, with its electrons exchanged at the valence band's top and no reservoir for its atoms. Its nearest atoms are in Å from its middle. An atom's moment is the spin in its share of the cell, which can be a neighbour's dangling bond's. A small v is a vacancy.", "notes_with_values_in_HSE06_unless_they_name_another_method": [], "band_gap_eV": {"HSE06": 1.14, "r2SCAN": 0.77}, "binding_energies": {"at_fixed_charge": [{"reaction": "Sn_Si(0) + Cr_i(+1) → Sn_Si–Cr_i(+1)", "binding_eV": {"HSE06": 0.05, "r2SCAN": 0.04, "r2SCAN_in_the_large_cell": 0.04}}], "by_fermi_level_in_HSE06": [{"fermi_level": "the valence band's top", "reaction": "Sn_Si(0) + Cr_i(+1) → Sn_Si–Cr_i(+1)", "binding_eV": {"HSE06": 0.05}}, {"fermi_level": "mid-gap", "reaction": "Sn_Si(0) + Cr_i(+1) → Sn_Si–Cr_i(+1)", "binding_eV": {"HSE06": 0.05}}, {"fermi_level": "the conduction band's bottom", "reaction": "Sn_Si(0) + Cr_i(+1) → Sn_Si–Cr_i(+1)", "binding_eV": {"HSE06": 0.05}}], "between_neutral_defects_in_HSE06": {"binding_eV": {"HSE06": 0.05}, "with_their_carriers_in_the_crystal": ["Sn_Si–Cr_i(+1)"]}}, "stable_charges_in_HSE06": [1], "charge_transition_levels": [], "parts_alone": {"Sn_Si": {"stable_charges_in_HSE06": [0], "charge_transition_levels": []}, "Cr_i": {"stable_charges_in_HSE06": [1], "charge_transition_levels": []}}, "states": [{"method": "HSE06, with r²SCAN's change to the finer mesh in its energy", "charge": 2, "stable_for_fermi_levels_eV": null, "net_spin_μB": 4, "structure": "One Sn lies on a 4-fold site of Si, with 4 Si at 2.53 to 2.62 Å and 1 Cr at 2.84 Å. One Cr lies between the sites, with 9 Si at 2.48 to 2.79 Å and 1 Sn at 2.84 Å. Those two atoms are 2.84 Å apart. Its largest moments, in μB, are 3.65 on Cr.", "energy_eV": {"HSE06": -8767.017}, "of_which_Kumagai_Oba_correction_eV": 0.611}, {"method": "HSE06, with r²SCAN's change to the finer mesh in its energy", "charge": 1, "stable_for_fermi_levels_eV": [0.0, 1.14], "net_spin_μB": 5, "structure": "One Sn lies on a 4-fold site of Si, with 4 Si at 2.52 to 2.61 Å and 1 Cr at 2.84 Å. One Cr lies between the sites, with 9 Si at 2.48 to 2.78 Å and 1 Sn at 2.84 Å. Those two atoms are 2.84 Å apart. Its largest moments, in μB, are 3.99 on Cr.", "energy_eV": {"HSE06": -8767.301}, "of_which_Kumagai_Oba_correction_eV": 0.208, "nearest_atoms": ["Sn 0.00 0.00 1.42", "Cr 0.00 0.00 -1.42", "Si -1.43 -1.43 -2.84", "Si 1.43 1.43 -2.84", "Si 1.51 -1.51 -0.09", "Si -1.51 1.51 -0.09", "Si 1.49 1.48 2.81", "Si -1.49 -1.49 2.81", "Si 0.00 0.00 -4.16", "Si 0.01 2.78 -1.43", "Si 2.78 0.00 -1.43", "Si -2.78 0.00 -1.43", "Si 0.00 -2.78 -1.43"], "next_state_found": {"method": "HSE06, with r²SCAN's change to the finer mesh in its energy", "higher_by_eV": {"HSE06": 0.13}, "net_spin_μB": 5, "structure": "One Sn lies on a 4-fold site of Si, with 4 Si at 2.49 to 2.60 Å and 1 Cr at 2.67 Å. One Cr lies between the sites, with 9 Si at 2.48 to 2.88 Å and 1 Sn at 2.67 Å. Those two atoms are 2.67 Å apart. Its largest moments, in μB, are 4.02 on Cr."}}], "search": {"charges_tried": [-3, -2, -1, 0, 1, 2, 3], "r2SCAN_relaxations_in_the_small_cell": 377, "r2SCAN_relaxations_in_the_main_cell": 30, "HSE06_relaxations": 8}, "host_crystal": {"lattice": "relaxed in r²SCAN", "primitive_cell_Å": ["0.0000 2.7221 -2.7221", "-2.7221 -2.7221 0.0000", "0.0000 2.7221 2.7221"], "atoms_Å": ["Si -2.0415 0.6805 -2.0416", "Si -0.6805 2.0416 2.0416"], "static_permittivity_in_r2SCAN_xx_yy_zz": [11.7, 11.7, 11.7], "supercells": {"small": {"atoms": 64, "nearest_image_Å": 10.9}, "main": {"atoms": 216, "nearest_image_Å": 16.3, "matrix": [[-3, -6, -3], [-3, 0, 3], [-3, 0, -3]], "k_point": [0.23, -0.23, -0.25]}, "large": {"atoms": 512, "nearest_image_Å": 21.8}}}, "run_times": ["search of many r²SCAN relaxations, four at a time, in the small cell, 10 runs (64 to 65 atoms): 564 to 3,537 s each on 16 vCPUs (AMD EPYC, Intel Xeon).", "r²SCAN relaxation, in the main cell, 31 runs: 70 to 959 s each on 8 vCPUs (AMD EPYC, Intel Xeon).", "HSE06 band edges, in the primitive cell (2 atoms): 7 s on 32 vCPUs (AMD EPYC).", "r²SCAN band edges, in the primitive cell, 2 runs (2 atoms): 6 to 14 s each on 32 vCPUs (AMD EPYC).", "HSE06 relaxation, in the main cell, 9 runs: 7 to 26 s each on one H100.", "r²SCAN single point, in the main cell on 2×2×2 k-points, 17 runs: 87 to 375 s each on 16 vCPUs (AMD EPYC, Intel Xeon).", "r²SCAN single point, in the main cell, 8 runs: 137 to 167 s each on 8 vCPUs (AMD EPYC).", "r²SCAN relaxation, in the large cell: 113 s on 32 vCPUs (AMD EPYC).", "r²SCAN relaxation, in the large cell, 3 runs: 15 to 19 s each on one H100."]}